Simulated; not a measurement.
{"formula": "HfTi3Bi3", "space_group": "R-3", "property": "magnetic ground state among collinear orders", "method": {"name": "r²SCAN", "program": "dft", "known_error": "On metals with no moment on V to Ni or in an f shell in our tests, it told rightly whether a magnet has a net moment or is an antiferromagnet in 4 of 7, gave moments to 7 of 18 that have no magnetic order, and made weak magnets' moments several times too large. Its competing phases and elements may have used any of our builds. Put on one zero, their energies agreed within 0.13 meV per atom in nine of ten, but about one magnetic run in fifty ended in another state."}, "notes": ["The moments are spins alone, and a site's is that within a sphere whose radius is about 0.4 of its atom's shortest bond.", "The values with spin–orbit coupling rest on a further run, with no atom moved and the spins started along c. All the others leave it out.", "r²SCAN can give a metal moments that are too large, or that the real one lacks, and can choose the wrong order."], "caution": "Some of these results are doubtful; see the notes after them.", "structure": {"cell": {"a": 8, "c": 18.325}, "sites": [["Hf", "6c", 0, 0, 0.1622], ["Ti", "18f", 0.0036, 0.2394, 0.5561], ["Bi", "18f", 0.0097, 0.4047, 0.4042]], "relaxed_in": "r²SCAN", "starting_structure": "a calculated one from the Alexandria database"}, "values": {"magnetic_order": "ferromagnetic", "kind_of_order_is_decided_in_this_method": true, "net_moment_μB_per_formula_unit": 3.27, "magnetisation_T": 0.23, "site_moments_μB": {"Hf": -0.08, "Ti": 0.89}, "spin_polarisation_at_fermi_level_percent": -2, "with_spin_orbit": {"sizes_of_spin_moments_μB": {"Ti": 0.89}, "net_spin_moment_μB_per_formula_unit": 3.28}, "without_it_on_the_same_k_points": {"sizes_of_spin_moments_μB": {"Ti": 0.89}, "net_spin_moment_μB_per_formula_unit": 3.27}, "list_of_orders": [{"order": "parallel spins", "energy_meV_per_magnetic_atom": 0}, {"order": "spins opposed in none of the Ti–Ti pairs at 2.80 Å, none at 3.29 Å, 2/3 at 4.67 Å and 1/3 at 4.69 Å", "energy_meV_per_magnetic_atom": 4.0}, {"order": "spins opposed in none of the Ti–Ti pairs at 2.80 Å, none at 3.29 Å, none at 4.67 Å and all at 4.69 Å", "energy_meV_per_magnetic_atom": 5.4}, {"order": "spins opposed in 1/3 of the Ti–Ti pairs at 2.80 Å, 1/3 at 3.29 Å, 1/3 at 4.67 Å and 1/3 at 4.69 Å", "energy_meV_per_magnetic_atom": 57}, {"order": "spins opposed in all of the Ti–Ti pairs at 2.80 Å, none at 3.29 Å, all at 4.67 Å and none at 4.69 Å", "energy_meV_per_magnetic_atom": 83}]}, "ground_state": {"method": "r²SCAN", "program": "dft", "energy_above_hull_meV_per_atom": 68}, "notes_on_the_results": {"notes": ["By their coarse meshes of k-points, the list's energies can be several meV off.", "The polarisation is averaged over about 0.1 eV, and is negative since it favours the minority spin.", "This is the lowest state found from 14 collinear starts. The list's distances and energies, per Ti, are from rougher runs with fewer k-points, on the structure relaxed from parallel spins. With the full k-points, and relaxed only where that promised a gain, the best other state lies 4.1 meV per Ti higher. The list leaves out further states, from +68 up."]}}